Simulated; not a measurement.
{"conductor": "NiAl (CsCl type)", "boundary": "Σ3 (112)[1-10] symmetric tilt boundary", "disorientation_deg": 60.0, "guest": "Cu in place of Al", "series": ["The resistance that guests add to the Σ3 (112)[1-10] symmetric tilt boundary of NiAl (CsCl type)", "The resistance that Cu adds to conductors' grain boundaries"], "method": "Landauer transmission at zero bias between two semi-infinite perfect crystals, from plane-wave PAW DFT in our DFT code, in r²SCAN, PBEsol and LAK (the meta-GGA of Lebeda, Aschebrock and Kümmel), all on one structure. The junction's potential comes from a slab of 86 atoms, with about 15 Å or more of each crystal, k-points that span 38 Å or more, a Gaussian smearing of 0.1 eV and no search for lower electronic states. Each crystal's potential comes from a bulk run of its own. The plane waves fade out smoothly around 480 eV in r²SCAN, 360 eV in PBEsol and 570 eV in LAK. The conductance per area, G, is averaged over the electrons' energies at 300 K, with the atoms at rest, and is summed over 1,582 inequivalent k-points in r²SCAN, which the program refined. With G₁ and G₂ the perfect crystals' ballistic conductances, the specific resistance is 1/G − (1/G₁ + 1/G₂)/2, a formula that takes the arriving electrons' directions to be randomised. 1 fΩ m² is 10⁻¹⁵ Ω m². Those sizes and methods are of the cell with 4.98 guests per nm². The clean boundary has the same cutoffs, in its own repeat.", "structure_found_by": "The clean boundary is flat, ordered and at 0 K. 1,011 trials on interatomic potentials, ranked by the learned potential PET-MAD, proposed its forms, at the crystal's own composition. r²SCAN relaxed the best in a periodic bicrystal, whose boundaries are about 13 Å apart, and this is the lowest that ended soundly, or the simplest that ties with it. It was then set between two perfect crystals at r²SCAN's lattice, which were held at the offset of that bicrystal's grains, and r²SCAN relaxed the 20 Å between them again, in a slab with about 7 Å or more of each. At 1.24 guests per nm², a learned potential proposed the guest's sites, r²SCAN relaxed 4 of them, and the lowest sound one was taken. Each denser cell starts from that site in a smaller repeat, with no new search, so it needn't be the lowest form at its coverage, and whether it would form wasn't calculated. Every cell was relaxed as a bicrystal with guests at one of its two boundaries, whose grains could part and slide, and then between perfect crystals as the clean one was. The guests are an ordered array, and not a random one. The dilute guest had no moment over 0.1 μB, so no cell has spin.", "tests": "On 15 ordered grain boundaries in 11 conductors, 25 Å of each crystal in the slab changed the resistance by at most 0.5%. Relaxing a region about 10 Å thicker around each of those boundaries changed its resistance by at most 2%. As a second code, SIESTA with TBtrans repeated 200 of our smaller ordered boundaries in PBEsol, on the same structures and by the same formula. Of those, 95 had a guest, and 183 were drawn at random. It gave no result on 2 more. Our DFT code's whole resistance differed from SIESTA's by a median 1.3%, and by at most 20%. In seven null tests, in which the guest was the host's own atom in a shaken supercell, the resistance came within 1.5% of the clean boundary's, and our margin for a real change is twice that. Without the refined run, what the guests add in the main method moved by a median 0.2% of the clean boundary's resistance, and by at most 3%, in 51 cells of 19 cases. A null test at copper's coherent twin was then 3.6% off, so without that run the margin is 7% at a boundary that reflects under a tenth.", "lab_check": "We found no usable measurement of what a known amount of an impurity adds to a boundary's resistance. On elemental metals' clean boundaries this method missed its lab check, as in earlier studies, since real polycrystals resisted up to several times as much.", "the_dilute_site": {"about": "In r²SCAN, PBEsol and RPBE, on r²SCAN's structures, scaled to each method's lattice, at a fixed length and at 0 K. A negative energy favours the boundary over the guest's lowest such site in the bulk. In 20 tests, twice the area moved such an energy by about 0.04 eV on average (3 to 6% of the mean size), and by 0.2 eV at most. The lab check above isn't of these energies.", "sort": "in place of Al", "distance_from_the_boundary's_plane_A": 1.26, "segregation_energy_eV": {"r²SCAN": -0.35, "PBEsol": -0.33, "RPBE": -0.31}}, "by_coverage": [{"guests_per_nm2": 1.24, "guests'_spacing_along_their_rows_and_between_those_A": [9.5, 8.5], "doubts": ["Some of these results are doubtful; see the notes after them."], "results": {"r²SCAN": {"specific_resistance_fOhm_m2": 0.311, "conductance_per_fOhm_m2": 0.79, "perfect_crystal's_ballistic_conductance_per_fOhm_m2": 1.05, "percent_of_channels_reflected": 24.5, "program's_estimate_of_the_k_sum's_error_in_the_conductance_percent": 0.6}, "PBEsol": {"specific_resistance_fOhm_m2": 0.301, "conductance_per_fOhm_m2": 0.7989, "perfect_crystal's_ballistic_conductance_per_fOhm_m2": 1.05, "percent_of_channels_reflected": 24.0, "program's_estimate_of_the_k_sum's_error_in_the_conductance_percent": 0.6}, "LAK": {"specific_resistance_fOhm_m2": 0.327, "conductance_per_fOhm_m2": 0.7795, "perfect_crystal's_ballistic_conductance_per_fOhm_m2": 1.05, "percent_of_channels_reflected": 25.5, "program's_estimate_of_the_k_sum's_error_in_the_conductance_percent": 0.6}}, "clean_boundary's_specific_resistance_fOhm_m2": {"r²SCAN": 0.291, "PBEsol": 0.281, "LAK": 0.306}, "added_resistance_fOhm_m2": {"r²SCAN": 0.02, "PBEsol": 0.02, "LAK": 0.021}, "added_as_percent_of_the_clean": {"r²SCAN": 7, "PBEsol": 7, "LAK": 7}, "agreement": "All 3 methods with a value have it raise the resistance, by 7%.", "in_r²SCAN": {"guest's_neighbours_within_1.25_times_its_shortest_bonds_A": {"Al": [2.44, 2.76, 2.81, 2.81, 2.82, 2.82], "Ni": [2.47, 2.47, 2.48, 2.5, 2.55, 2.62, 2.62]}, "widening_over_the_clean_boundary_A": -0.02, "grains'_slide_from_the_start_A": 0.05, "largest_change_in_a_distance_under_3.5_A_from_the_start_A": 0.03, "guest's_Bader_charge_e": "left out, as the program doubted its basins"}, "notes_on_the_results": {"doubts": ["In r²SCAN and PBEsol and LAK this cell or the clean one lacks the second, refined self-consistent run, so their difference is less sure."]}}, {"guests_per_nm2": 2.49, "guests'_spacing_along_their_rows_and_between_those_A": [6.4, 6.3], "doubts": ["Some of these results are doubtful; see the notes after them."], "results": {"r²SCAN": {"specific_resistance_fOhm_m2": 0.336, "conductance_per_fOhm_m2": 0.7745, "perfect_crystal's_ballistic_conductance_per_fOhm_m2": 1.05, "percent_of_channels_reflected": 26.0, "program's_estimate_of_the_k_sum's_error_in_the_conductance_percent": 0.5}, "PBEsol": {"specific_resistance_fOhm_m2": 0.326, "conductance_per_fOhm_m2": 0.7827, "perfect_crystal's_ballistic_conductance_per_fOhm_m2": 1.05, "percent_of_channels_reflected": 25.5, "program's_estimate_of_the_k_sum's_error_in_the_conductance_percent": 0.5}, "LAK": {"specific_resistance_fOhm_m2": 0.352, "conductance_per_fOhm_m2": 0.7638, "perfect_crystal's_ballistic_conductance_per_fOhm_m2": 1.05, "percent_of_channels_reflected": 26.9, "program's_estimate_of_the_k_sum's_error_in_the_conductance_percent": 0.4}}, "clean_boundary's_specific_resistance_fOhm_m2": {"r²SCAN": 0.291, "PBEsol": 0.281, "LAK": 0.306}, "added_resistance_fOhm_m2": {"r²SCAN": 0.045, "PBEsol": 0.045, "LAK": 0.046}, "added_as_percent_of_the_clean": {"r²SCAN": 16, "PBEsol": 16, "LAK": 15}, "agreement": "All 3 methods with a value have it raise the resistance, by 15% to 16%.", "in_r²SCAN": {"guest's_neighbours_within_1.25_times_its_shortest_bonds_A": {"Al": [2.44, 2.76, 2.78, 2.78, 2.82, 2.82], "Ni": [2.47, 2.47, 2.48, 2.5, 2.55, 2.62, 2.62]}, "widening_over_the_clean_boundary_A": -0.04, "grains'_slide_from_the_start_A": 0.16, "largest_change_in_a_distance_under_3.5_A_from_the_start_A": 0.16, "guest's_Bader_charge_e": "left out, as the program doubted its basins"}, "notes_on_the_results": {"doubts": ["In r²SCAN and PBEsol and LAK this cell or the clean one lacks the second, refined self-consistent run, so their difference is less sure."]}}, {"guests_per_nm2": 4.98, "guests'_spacing_along_their_rows_and_between_those_A": [4.0, 5.0], "doubts": ["Some of these results are doubtful; see the notes after them."], "results": {"r²SCAN": {"specific_resistance_fOhm_m2": 0.415, "conductance_per_fOhm_m2": 0.7299, "perfect_crystal's_ballistic_conductance_per_fOhm_m2": 1.05, "percent_of_channels_reflected": 30.3, "program's_estimate_of_the_k_sum's_error_in_the_conductance_percent": 0.4}, "PBEsol": {"specific_resistance_fOhm_m2": 0.399, "conductance_per_fOhm_m2": 0.7398, "perfect_crystal's_ballistic_conductance_per_fOhm_m2": 1.05, "percent_of_channels_reflected": 29.5, "program's_estimate_of_the_k_sum's_error_in_the_conductance_percent": 0.4}, "LAK": {"specific_resistance_fOhm_m2": 0.437, "conductance_per_fOhm_m2": 0.7176, "perfect_crystal's_ballistic_conductance_per_fOhm_m2": 1.05, "percent_of_channels_reflected": 31.4, "program's_estimate_of_the_k_sum's_error_in_the_conductance_percent": 0.5}}, "clean_boundary's_specific_resistance_fOhm_m2": {"r²SCAN": 0.291, "PBEsol": 0.281, "LAK": 0.306}, "added_resistance_fOhm_m2": {"r²SCAN": 0.124, "PBEsol": 0.119, "LAK": 0.131}, "added_as_percent_of_the_clean": {"r²SCAN": 43, "PBEsol": 42, "LAK": 43}, "agreement": "All 3 methods with a value have it raise the resistance, by 42% to 43%.", "in_r²SCAN": {"guest's_neighbours_within_1.25_times_its_shortest_bonds_A": {"Al": [2.44, 2.71, 2.71, 2.75, 2.84, 2.84], "Ni": [2.45, 2.48, 2.48, 2.5, 2.51, 2.64, 2.64]}, "widening_over_the_clean_boundary_A": -0.09, "grains'_slide_from_the_start_A": 0.27, "largest_change_in_a_distance_under_3.5_A_from_the_start_A": 0.24, "guest's_Bader_charge_e": -0.35}, "notes_on_the_results": {"doubts": ["In r²SCAN and PBEsol and LAK this cell or the clean one lacks the second, refined self-consistent run, so their difference is less sure."]}}], "the_boundary": {"about": "In r²SCAN, for the clean boundary in the periodic bicrystal. A bond joins unlike atoms within 3.1 Å. An atom is disturbed if its neighbours lie, as a root mean square, over a tenth of the shortest bond from their places in either grain.", "lattice_constants_A": [2.864, 2.864, 2.864], "energy_J_m2": 0.427, "excess_volume_A3_per_A2": 0.12, "repeat's_area_A2": 20.1, "the_boundary's_plane_is": "a mirror", "disturbed_atoms_per_nm2": 29.9, "net_bonds_missing_per_nm2": 10.0, "shortest_distances_A": {"bicrystal": {"Al–Al": 2.61, "Al–Ni": 2.43, "Ni–Ni": 2.52}, "bulk": {"Al–Al": 2.86, "Al–Ni": 2.48, "Ni–Ni": 2.86}}}, "structure_at_4.98_guests_per_nm2": {"guest's_place_among_the_atoms_between_counted_from_0": 14, "repeat_in_the_plane_A": [[4.05, 0.0, 0.0], [0.0, 4.9602, 0.0]], "lower_crystal": {"fills_the_heights_below_A": 2.987, "vectors_A": [[4.05, 0.0, 0.0], [0.0, 4.9602, 0.0], [-2.025, 1.6534, 1.1691]], "atoms_A": [["Ni", 1.012, 3.305, 3.571], ["Al", 1.012, 4.132, 5.91]]}, "atoms_between_A": [["Al", 1.012, 0.822, 3.573], ["Ni", 1.012, 3.304, 3.572], ["Al", 3.037, 2.476, 4.748], ["Ni", 3.037, -0.005, 4.741], ["Al", 1.012, 4.123, 5.914], ["Ni", 1.012, 1.64, 5.908], ["Al", 3.037, 0.811, 7.082], ["Ni", 3.038, 3.293, 7.097], ["Al", 1.013, 2.472, 8.234], ["Ni", 1.013, 4.95, 8.264], ["Ni", 3.037, 1.64, 9.378], ["Al", 3.038, 4.126, 9.457], ["Ni", 1.013, 3.351, 10.521], ["Al", 1.012, 0.891, 10.609], ["Cu", 3.038, 2.543, 11.71], ["Ni", 3.037, 0.096, 11.719], ["Al", 1.012, 3.92, 12.877], ["Ni", 1.012, 1.424, 12.977], ["Al", 3.037, 2.189, 14.125], ["Ni", 3.037, 4.696, 14.161], ["Ni", 1.012, 3.056, 15.238], ["Al", 1.012, 0.564, 15.283], ["Al", 3.037, 3.855, 16.442], ["Ni", 3.037, 1.374, 16.464], ["Al", 1.012, 2.199, 17.608], ["Ni", 1.012, 4.669, 17.615], ["Ni", 3.037, 3.022, 18.772], ["Al", 3.037, 0.544, 18.788], ["Al", 1.012, 3.854, 19.956], ["Ni", 1.012, 1.377, 19.955], ["Al", 3.037, 2.21, 21.12], ["Ni", 3.037, 4.69, 21.127], ["Al", 1.012, 0.557, 22.292], ["Ni", 1.012, 3.038, 22.296]], "upper_crystal": {"fills_the_heights_above_A": 22.879, "vectors_A": [[-4.05, 0.0, 0.0], [0.0, -4.9602, 0.0], [2.025, -1.6534, 1.1691]], "atoms_A": [["Ni", 3.037, 1.386, 16.449], ["Al", 3.037, 0.559, 18.787]]}}, "run_times": ["r²SCAN relaxation between two leads, in our DFT code (58 atoms): 12 s on one H200.", "r²SCAN relaxation of a bicrystal and its third vector, in our DFT code, 2 runs (88 to 176 atoms): 226 to 234 s each on 32 vCPUs (AMD EPYC, Intel Xeon).", "r²SCAN relaxation of a bicrystal and its third vector, in our DFT code, 2 runs (88 to 176 atoms): 11 s each on one H200.", "r²SCAN relaxation between two leads, in our DFT code, 3 runs (58 to 232 atoms): 43 to 1,259 s each on 32 vCPUs (AMD EPYC, Intel Xeon).", "r²SCAN transmission in our DFT code, 3 runs (86 to 344 atoms): 40 to 314 s each on one H100.", "PBEsol transmission in our DFT code, 2 runs (172 to 344 atoms): 124 to 214 s each on one H100.", "LAK transmission in our DFT code, 2 runs (172 to 344 atoms): 204 to 335 s each on one H100.", "PBEsol transmission in our DFT code, 2 runs (86 atoms): 444 to 1,078 s each on 32 vCPUs (AMD EPYC, Intel Xeon).", "LAK transmission in our DFT code, 2 runs (86 atoms): 248 to 2,659 s each on 32 vCPUs (AMD EPYC, Intel Xeon).", "r²SCAN relaxation of a bicrystal and its third vector, in our DFT code, 2 runs (44 atoms): 21 to 52 s each on 16 vCPUs (AMD EPYC).", "r²SCAN transmission in our DFT code (86 atoms): 1,321 s on 32 vCPUs (Intel Xeon)."]}